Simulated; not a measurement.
{"formula": "Sr2Rh4BiAs3", "space_group": "P-4m2", "property": "Bader charges", "method": {"name": "r²SCAN, with Bader's analysis of the density", "program": "our DFT code", "known_error": "In our tests on over 100 crystals, our DFT code's and VASP's mean charges of an element differed by 0.01 e in the median, and by about 0.3 e at most, in perchlorates, where our DFT code's match a calculation with all the electrons."}, "notes": ["Sites are numbered by element in the order of the structure's list, and are given only where an element's atoms differ by 0.05 e or more.", "A Bader charge is not an oxidation state: in a salt it's usually smaller, and in an alloy it also counts how the atoms share the space.", "Our own script averages the atoms' charges, and gives any maximum of the density on a bond between two like atoms of a non-metal or metalloid to those atoms.", "Electrons between the atoms, as in an electride, count as an atom's unless the density has a maximum there.", "The values leave out spin–orbit coupling."], "caution": "The crystal's structure or ground state is in some doubt; see the notes after the results.", "structure": {"cell": {"a": 4.386, "c": 10.396}, "sites": [["Sr", "2g", 0, 0.5, 0.2422], ["Rh", "1a", 0, 0, 0], ["Rh", "1b", 0.5, 0.5, 0], ["Rh", "2g", 0, 0.5, 0.6434], ["Bi", "1c", 0.5, 0.5, 0.5], ["As", "1d", 0, 0, 0.5], ["As", "2g", 0, 0.5, 0.8779]], "relaxed_in": "r²SCAN", "starting_structure": "a calculated one from the Alexandria database"}, "values": {"mean_charges_e": {"Sr": 1.4, "Rh": -0.51, "Bi": 0.29, "As": -0.35}, "charges_of_unlike_sites_e": {"Rh1": -0.34, "Rh2": -0.35, "Rh3": -0.67, "As1": -0.4, "As2": -0.33}, "mean_basin_volumes_Å3": {"Sr": 17.8, "Rh": 20.4, "Bi": 22.6, "As": 20.0}}, "ground_state": {"method": "r²SCAN", "program": "our DFT code", "energy_above_hull_meV_per_atom": 110, "magnetic_order": "ferromagnetic", "kind_of_order_is_decided_in_this_method": false}, "notes_on_the_results": {"notes": ["The remaining notes are on the crystal's structure and ground state.", "The magnetic order is undecided, since the lowest states are too close to rank with confidence. DFT often gives a metal weak moments that the real one lacks, so this one's may not be real."]}, "run_times": {"this_property": ["Our DFT code, r²SCAN single point with Bader charges (10 atoms, 512 k-points, spin-polarised): 66 s on 16 vCPUs (Intel Xeon)."]}}